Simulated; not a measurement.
{"formula": "ZnIn2SnSb4", "space_group": "I-42m", "property": "effective masses", "method": {"name": "r²SCAN+rVV10 without spin–orbit coupling or phonons, as the bare bands' conductivity masses, averaged over each edge's carriers at 300 K", "program": "The DFT code and BoltzTraP2 26.3.1"}, "notes": ["A carrier's mass is the harmonic mean over directions.", "The distance to the next band is the least at one k-point, among the states within 0.1 eV of the edge.", "A density-of-states mass gives the effective density of states at 300 K, and can lie under the conductivity mass where a band isn't parabolic.", "Spin–orbit coupling on its heavy atoms can change the masses markedly.", "Spin–orbit coupling splits a degenerate valence top, and can make the holes' density-of-states mass lighter.", "The remaining notes are on the crystal's structure and ground state.", "With spin–orbit coupling a gap in r²SCAN+rVV10 is usually too narrow, so it needn't be nearer the real one than the gap without."], "caution": "Some of these results are doubtful; see the notes after them.", "structure": {"cell": {"a": 6.397, "c": 12.845}, "sites": [["Zn", "2a", 0, 0, 0], ["In", "4d", 0, 0.5, 0.25], ["Sn", "2b", 0, 0, 0.5], ["Sb", "8i", 0.2374, 0.2374, 0.1201]], "relaxed_in": "r²SCAN+rVV10", "starting_structure": "a calculated one, made by putting other elements into a structure from the Materials Project or the Crystallography Open Database and relaxing it with the learned potential PET-OMat"}, "values": {"electron_mass_mₑ": 0.018, "electron_masses_by_direction_mₑ": {"in the ab plane": 0.018, "along c": 0.019}, "electron_density_of_states_mass_mₑ": 0.014, "effective_density_of_conduction_states_at_300_K_per_cm3": 4.3e+16, "conduction_bottom_at": "Γ", "distance_to_the_next_conduction_band_eV": 1.06, "hole_mass_mₑ": 0.3, "hole_masses_by_direction_mₑ": {"in the ab plane": 0.3, "along c": 0.31}, "hole_density_of_states_mass_mₑ": 0.81, "effective_density_of_valence_states_at_300_K_per_cm3": 1.8e+19, "valence_top_at": "Γ", "distance_to_the_next_valence_band_eV": 0.0}, "ground_state": {"method": "r²SCAN+rVV10", "program": "dft", "energy_above_hull_meV_per_atom": 5, "magnetic_order": "none"}, "notes_on_the_results": {"notes": ["Two bands meet at the valence top.", "Spin–orbit coupling may invert these bands, which would make these masses false.", "The remaining notes are on the crystal's structure and ground state.", "In r²SCAN+rVV10, a gap as narrow as this crystal's is often half the real one, or less."], "on_the_method": {"known_error": "Spin–orbit coupling takes much of this crystal's gap, so these masses can be far off, which our tests don't cover."}}, "run_times": {"this_property": ["r²SCAN+rVV10 single point with band energies (8 atoms, 5×5×5 k-mesh, bands at 27 k-points): 23 s on 4 vCPUs (AMD EPYC).", "r²SCAN+rVV10 single point with band energies, 5 runs (8 atoms, 5×5×5 k-mesh): from 18 s (bands at 120 k-points) to 46 s (bands at 253 k-points) on 16 vCPUs (AMD EPYC), summing to 2.5 min.", "BoltzTraP2, band interpolation and Boltzmann transport (8 atoms, 4 bands, 611 irreducible k-points): 13 s on 4 vCPUs (AMD EPYC).", "Together these used 43 vCPU-minutes."]}}